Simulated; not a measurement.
{"formula": "Mg3Pd2Ga4", "space_group": "C2/m", "property": "Bader charges", "method": {"name": "r²SCAN, with Bader's analysis of the density", "program": "our DFT code", "known_error": "In our tests on over 100 crystals, our DFT code's and VASP's mean charges of an element differed by 0.01 e in the median, and by about 0.3 e at most, in perchlorates, where our DFT code's match a calculation with all the electrons."}, "notes": ["Sites are numbered by element in the order of the structure's list, and are given only where an element's atoms differ by 0.05 e or more.", "A Bader charge is not an oxidation state: in a salt it's usually smaller, and in an alloy it also counts how the atoms share the space.", "Our own script averages the atoms' charges, and gives any maximum of the density on a bond between two like atoms of a non-metal or metalloid to those atoms.", "Electrons between the atoms, as in an electride, count as an atom's unless the density has a maximum there."], "structure": {"cell": {"a": 9.697, "b": 4.374, "c": 7.492, "beta": 106.89}, "sites": [["Mg", "2a", 0, 0, 0], ["Mg", "4i", 0.4572, 0, 0.6779], ["Pd", "4i", 0.2486, 0, 0.267], ["Ga", "4i", 0.1426, 0, 0.561], ["Ga", "4i", 0.3096, 0, 0.944]], "relaxed_in": "r²SCAN", "starting_structure": "a calculated one from the Alexandria database"}, "values": {"mean_charges_e": {"Mg": 1.57, "Pd": -1.52, "Ga": -0.42}, "charges_of_unlike_sites_e": {"Ga1": -0.31, "Ga2": -0.52}, "mean_basin_volumes_Å3": {"Mg": 6.5, "Pd": 25.1, "Ga": 20.6}}, "ground_state": {"method": "r²SCAN", "program": "our DFT code", "energy_above_hull_meV_per_atom": 26, "magnetic_order": "none"}, "notes_on_the_results": {"notes": ["The remaining notes are on the crystal's structure and ground state.", "The crystal's relaxation began in space group P-1 with 9 atoms in the primitive cell, and ended within 0.03 Å of the higher symmetry of space group C2/m.", "Another structure of this formula, one from Alexandria in space group C2/m too but with its atoms arranged differently, lies 17 meV per atom below the crystal."]}, "run_times": {"this_property": ["Our DFT code, r²SCAN single point with Bader charges (9 atoms, 660 k-points): 22 s on 16 vCPUs (AMD EPYC)."]}}